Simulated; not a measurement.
{"formula": "BiPCl", "space_group": "C2/m", "property": "orbital make-up of the electronic states", "method": {"name": "r²SCAN+rVV10, with Löwdin's projections of the states", "program": "our DFT code", "known_error": "In our tests on 61 crystals, our DFT code and VASP agreed within 0.05 eV on a centre and 1 point on a share nine times in ten, but another choice of orbitals often changes a share by 10 to 60% of itself, and typically moves a centre by 0.1 eV, or by 0.3 for an early metal's d and 0.7 for a metal's p."}, "notes": ["Our DFT code projects the states on free atoms' orbitals, made orthogonal by Löwdin's method, and our own script averages over energy, so counts and shares are approximate.", "A shell's centre is the mean energy of the middle 80% of its filled states, over all its element's atoms, and its marks are the means around their 10% and 90% points. Its count includes its share of the bonds, so a formally empty shell has one too.", "Energies are from the valence-band top, and states are counted down to −17 eV. A shell may have gaps between its marks, so its centre is a mean and needn't be a level. Weight in a distant band can pull a mark far out, and the centre too.", "The shares of the highest filled and the lowest empty state are means over any states that are degenerate with them. Those within 0.3 eV can differ, since a flatter band nearby can outweigh that state.", "The rest of the states lies in shells that aren't named, such as most elements' outer s, or in no orbital, as between the atoms.", "These states are calculated without spin–orbit coupling, which would split Bi 6p, and could mix or swap the make-up of the band edges.", "The remaining notes are on the crystal's structure and ground state.", "Without spin–orbit coupling, the gap in r²SCAN+rVV10 of a compound of Pb, Bi or Po can be far wider than the real one, as it is in PbTe and Bi₂Te₃.", "With spin–orbit coupling a gap in r²SCAN+rVV10 is usually too narrow, so it needn't be nearer the real one than the gap without."], "structure": {"cell": {"a": 9.558, "b": 4.172, "c": 8.039, "beta": 96.5}, "sites": [["Bi", "4i", 0.1736, 0, 0.2716], ["P", "4i", 0.3932, 0, 0.5292], ["Cl", "4i", 0.1279, 0, 0.8466]], "relaxed_in": "r²SCAN+rVV10", "starting_structure": "a calculated one from the Alexandria database"}, "values": {"filled_shells": {"Bi 6s": {"electrons_per_atom": 1.9, "centre_eV": -10.6, "lower_mark_eV": -13.2, "upper_mark_eV": -4.2}, "Bi 6p": {"electrons_per_atom": 2.3, "centre_eV": null, "lower_mark_eV": null, "upper_mark_eV": -1.1}, "P 3p": {"electrons_per_atom": 3.6, "centre_eV": null, "lower_mark_eV": null, "upper_mark_eV": -1.1}, "Cl 3p": {"electrons_per_atom": 5.5, "centre_eV": -3.44, "lower_mark_eV": -4.9, "upper_mark_eV": -2.0}}, "shares_within_0.3_eV_of_the_valence_band_top_percent": {"Bi 6p": 38, "P 3p": 32, "Cl 3p": 19, "Bi 6s": 8, "the rest": 3}, "shares_within_0.3_eV_of_the_conduction_band_bottom_percent": {"Bi 6p": 58, "P 3p": 22, "Cl 3p": 4, "Bi 6s": 3, "the rest": 13}, "shares_of_the_highest_filled_state_percent": {"Bi 6p": 47, "P 3p": 24, "Cl 3p": 19, "Bi 6s": 7, "the rest": 4}, "shares_of_the_lowest_empty_state_percent": {"Bi 6p": 65, "P 3p": 17, "Cl 3p": 3, "Bi 6s": 3, "the rest": 11}}, "ground_state": {"method": "r²SCAN+rVV10", "program": "our DFT code", "energy_above_hull_meV_per_atom": 0, "magnetic_order": "none"}, "notes_on_the_results": {"notes": ["Part of Bi 6p lies far down, among the s bands, which pull its lower mark down to −10.7 eV, and can pull its centre too, which comes out at −4.05 eV, so neither is given as a value.", "Part of P 3p lies far down, among the s bands, which pull its lower mark down to −9.1 eV, and can pull its centre too, which comes out at −3.46 eV, so neither is given as a value."]}, "run_times": {"this_property": ["Our DFT code, r²SCAN+rVV10 single point with density of states (6 atoms, 256 k-points, 1,575-point k-mesh for the density of states): 26 s on 16 vCPUs (Intel Xeon)."]}}